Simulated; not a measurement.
{"formula": "Bi2MgFeO6", "space_group": "R3", "property": "electric field gradients and quadrupole couplings", "method": {"name": "r²SCAN+U (U = 2.5 eV on Fe)", "program": "dft", "known_error": "In our tests on 74 crystals, none a known magnet or with a U, 83 quadrupole couplings lay typically 10% from the measured ones, but small ones can be far off, and in four salts with nearly degenerate d orbitals Fe's Mössbauer splittings were mostly 1.6 to 3 times too large."}, "notes": ["The gradients are for atoms at rest. Vzz is the tensor's principal value of largest size. A coupling is the size of eQVzz/h, for the isotope's tabulated quadrupole moment Q (Stone, IAEA, INDC(NDS)-0833, 2021, and for Bi arXiv:2503.19488). A site's number counts its element's sites in the structure's order. The gradients are calculated with harder PAW data than usual, which can change the gradients at elements other than Bi by about a tenth.", "Spin–orbit coupling is left out, which can move the gradients at and beside Bi. In our tests it moved some heavy elements' by next to nothing, and Bi's in Bi₂Se₃ by over half.", "The remaining notes are on the crystal's structure and ground state.", "In our tests on oxides, the gap in r²SCAN with a U missed measured ones by 0.5 eV on average, and was about as often too wide as too narrow.", "r²SCAN+U can choose the wrong magnetic order, or give one to a crystal that really has none."], "caution": "Some of these results are doubtful; see the notes after them.", "structure": {"cell": {"a": 5.549, "c": 14.145}, "sites": [["Bi", "3a", 0, 0, 0], ["Bi", "3a", 0, 0, 0.4945], ["Mg", "3a", 0, 0, 0.2155], ["Fe", "3a", 0, 0, 0.7161], ["O", "9b", 0.0727, 0.3605, 0.282], ["O", "9b", 0.0937, 0.7436, 0.7798]], "relaxed_in": "r²SCAN+U (U = 2.5 eV on Fe)", "starting_structure": "a calculated one, made by putting other elements into a structure from the Materials Project or the Crystallography Open Database and relaxing it with the learned potential PET-OMat"}, "values": {"sites": {"Bi1": {"Vzz_1e21_V_per_m2": -10.4, "asymmetry": 0.17, "isotope": "209Bi", "quadrupole_coupling_size_MHz": 106, "highest_NQR_line_MHz": 17.7}, "Bi2": {"Vzz_1e21_V_per_m2": -14.1, "asymmetry": 0.07, "Vzz_axis": "along c", "isotope": "209Bi", "quadrupole_coupling_size_MHz": 144, "highest_NQR_line_MHz": 24.0}, "Mg": {"Vzz_1e21_V_per_m2": 0.49, "asymmetry": 0.14, "isotope": "25Mg", "quadrupole_coupling_size_MHz": 2.35, "highest_NQR_line_MHz": 0.702}, "Fe": {"Vzz_1e21_V_per_m2": 2.86, "asymmetry": 0.22}, "O1": {"Vzz_1e21_V_per_m2": 5.85, "asymmetry": 0.23, "isotope": "17O", "quadrupole_coupling_size_MHz": 3.62, "highest_NQR_line_MHz": 1.07}, "O2": {"Vzz_1e21_V_per_m2": 4.1, "asymmetry": 0.84, "isotope": "17O", "quadrupole_coupling_size_MHz": 2.54, "highest_NQR_line_MHz": 0.688}}}, "ground_state": {"method": "r²SCAN+U", "program": "dft", "energy_above_hull_meV_per_atom": 78, "magnetic_order": "antiferromagnetic", "kind_of_order_is_decided_in_this_method": false}, "notes_on_the_results": {"notes": ["By Löwdin's projections, Bi1's p orbital along the axis of Vzz holds 0.59 electrons, and the two across it 0.56 each on average; Bi2's p orbital along the axis of Vzz holds 0.58 electrons, and the two across it 0.54 each on average. These counts move charge from anions to cations, so they compare only between sites with like neighbours, and to about 0.03 electron. In our tests an imbalance of under 0.2 electron followed the gradient poorly.", "The gradients are those of the magnetic state, whose order, uneven filling of the orbitals or slight distortion can give a site a gradient or an asymmetry that the structure's symmetry forbids. Where it makes a site's atoms differ, the largest is given. Vzz runs from −10.4 to −7.9 at Bi1, from −14.1 to −13.6 at Bi2, from +0.46 to +0.49 at Mg, from +5.28 to +5.85 at O1 and from +3.64 to +4.10 at O2. An NQR line leaves out the hyperfine field of that order, which would split it.", "Where the asymmetry is near 1, Vzz's sign and axis say little.", "The remaining notes are on the crystal's structure and ground state.", "The magnetic order is undecided, since the states that were compared may fill their orbitals differently.", "In its magnetic order, a distortion shifts atoms by up to 0.02 Å, which is averaged out in the structure that is given.", "The electrons with a U may settle in several states, and this is the lowest that a search found in this cell.", "The ground state's band edges weren't searched for again with spin–orbit coupling, so its gap with that may be too wide."]}, "run_times": {"this_property": ["r²SCAN+U single point with electric field gradients (40 atoms, 128 k-points, spin-polarised, 800 eV cutoff): 9.0 min on 32 vCPUs (AMD EPYC).", "r²SCAN+U single point (40 atoms, 128 k-points, spin-polarised): 9.6 min on 16 vCPUs (AMD EPYC).", "Together these used 7.4 vCPU-hours."]}}